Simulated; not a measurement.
{"formula": "C10H8AgClN2", "space_group": "C2/c", "property": "one free layer's structure and bands, and the energy to peel it off the crystal", "method": {"name": "r²SCAN+rVV10, with HSE06 for the gap that is marked so", "program": "dft", "known_error": "In our tests its exfoliation energies lay within the wide scatter of measurements for three crystals and 35% under the one measurement for a fourth, the gaps of 11 monolayers were on average a fifth narrower than tunnelling spectra give on a substrate (which itself narrows them), and the ionisation energies of three dichalcogenides were within 0.15 eV of the usual values on a substrate, so that with the narrow gaps their affinities came out 0.4 to 0.6 eV too large, while wide-gap BN's ionisation energy was 1.5 eV too small. Those tests were all without HSE06."}, "notes": ["Here k is in the reciprocal vectors of the layer's cell.", "The layer's values leave out spin–orbit coupling.", "The shortest contact between the crystal's layers is H–Cl.", "The layer was relaxed with about 14 Å of vacuum between its images, keeping its symmetry, and wasn't tested for distortions or unstable vibrations. Its cell is converged to about 0.3% by its stress, with any steps made between relaxations in fixed cells.", "The space group and the ground state are the bulk crystal's, as are the sizes of the errors in the later notes, though their warnings about the method hold for the layer too.", "The remaining notes are on the crystal's structure and ground state.", "r²SCAN+rVV10 puts Cu's and Ag's filled d levels too high, so such a compound's gap is typically 0.6 to 1.1 eV too narrow, and can close."], "caution": "Some of these results are doubtful; see the notes after them.", "values": {"exfoliation_energy_meV_per_Å2": 18.6, "exfoliation_energy_meV_per_atom": 28, "layer_band_gap_eV": 1.33, "layer_gap_is_direct": null, "layer_least_direct_gap_eV": 1.34, "layer_least_direct_gap_at": "a point near k = (0.47, −0.46)", "layer_band_gap_hse06_eV": 2.35, "layer_ionisation_energy_eV": 4.48, "layer_electron_affinity_eV": 3.15, "layer_magnetic_order": "none", "layer_thickness_between_outermost_nuclei_Å": 5.35, "layer_strain_when_freed_percent": {"least": -2.3, "greatest": 1.2}, "layer_spacing_in_the_crystal_Å": 6.66, "shortest_contact_between_layers_Å": 2.8}, "structure": {"free_layer": {"layer_group_in_its_standard_setting": "p112/a", "cell": {"a": 5.766, "b": 11.474, "gamma": 88.6}, "columns": ["element", "x", "y", "height_Å"], "atoms": [["Ag", 0.75, 0.0, -1.145], ["Ag", 0.25, 0.0, 1.145], ["C", 0.5655, 0.633, -2.268], ["C", 0.9345, 0.367, -2.268], ["C", 0.5777, 0.7533, -2.203], ["C", 0.9223, 0.2467, -2.203], ["C", 0.7464, 0.436, -1.833], ["C", 0.7536, 0.564, -1.833], ["C", 0.5521, 0.3785, -1.362], ["C", 0.9479, 0.6215, -1.362], ["C", 0.5543, 0.2577, -1.325], ["C", 0.9457, 0.7423, -1.325], ["C", 0.0543, 0.2577, 1.325], ["C", 0.4457, 0.7423, 1.325], ["C", 0.0521, 0.3785, 1.362], ["C", 0.4479, 0.6215, 1.362], ["C", 0.2464, 0.436, 1.833], ["C", 0.2536, 0.564, 1.833], ["C", 0.0777, 0.7533, 2.203], ["C", 0.4223, 0.2467, 2.203], ["C", 0.0655, 0.633, 2.268], ["C", 0.4345, 0.367, 2.268], ["N", 0.7364, 0.1923, -1.732], ["N", 0.7636, 0.8077, -1.732], ["N", 0.2364, 0.1923, 1.732], ["N", 0.2636, 0.8077, 1.732], ["H", 0.0878, 0.4065, -2.676], ["H", 0.4122, 0.5935, -2.676], ["H", 0.0659, 0.1902, -2.516], ["H", 0.4341, 0.8098, -2.516], ["H", 0.0977, 0.5728, -0.988], ["H", 0.4023, 0.4272, -0.988], ["H", 0.0929, 0.7902, -0.96], ["H", 0.4071, 0.2098, -0.96], ["H", 0.5929, 0.7902, 0.96], ["H", 0.9071, 0.2098, 0.96], ["H", 0.5977, 0.5728, 0.988], ["H", 0.9023, 0.4272, 0.988], ["H", 0.5658, 0.1902, 2.516], ["H", 0.9342, 0.8098, 2.516], ["H", 0.5878, 0.4065, 2.676], ["H", 0.9122, 0.5935, 2.676], ["Cl", 0.25, 0.0, -1.475], ["Cl", 0.75, 0.0, 1.475]], "relaxed_in": "r²SCAN+rVV10"}, "bulk_crystal": {"cell": {"a": 12.827, "b": 13.328, "c": 5.833, "beta": 116.54}, "sites": [["Ag", "4e", 0, 0.0822, 0.25], ["C", "8f", 0.064, 0.3648, 0.3128], ["C", "8f", 0.1256, 0.3988, 0.1821], ["C", "8f", 0.1285, 0.3368, 0.5687], ["C", "8f", 0.2458, 0.4059, 0.3103], ["C", "8f", 0.2487, 0.3467, 0.6828], ["N", "8f", 0.1929, 0.1186, 0.4422], ["H", "8f", 0.0803, 0.4229, -0.0158], ["H", "8f", 0.086, 0.3039, 0.6749], ["H", "8f", 0.198, 0.1729, 0.1178], ["H", "8f", 0.2034, 0.068, 0.7849], ["Cl", "4e", 0, 0.8798, 0.25]], "relaxed_in": "r²SCAN+rVV10", "starting_structure": "a measured one from the Crystallography Open Database"}}, "ground_state": {"method": "r²SCAN+rVV10", "program": "dft", "energy_above_hull_meV_per_atom": 236, "magnetic_order": "none"}, "notes_on_the_results": {"notes": ["The layer's gap comes out indirect, with its valence top at k = (0.5, 0.5) and its conduction bottom at a point near k = (0.43, 0.49), but by under 0.1 eV, too little for the method to settle.", "In HSE06, by the DFT code, at the same positions and without spin–orbit coupling, the layer's gap is 2.35 eV, direct or nearly so. The crystal's gap in HSE06 is 2.68 eV."]}, "run_times": {"this_property": ["r²SCAN+rVV10 single point, 8 runs (44 atoms): from 9 s (32 k-points) to 18 s (8 k-points, cell with vacuum) on 16 vCPUs (AMD EPYC), summing to 91 s.", "r²SCAN+rVV10 relaxation in a fixed cell, 9 runs (44 atoms): from 16 s (8 k-points, cell with vacuum, 4 steps) to 34 s (8 k-points, cell with vacuum, 9 steps) on 16 vCPUs (AMD EPYC), summing to 3.5 min.", "r²SCAN+rVV10 single point with band energies, 4 runs (44 atoms, 8 k-points, cell with vacuum): from 20 s (bands at 10 k-points) to 40 s (bands at 30 k-points) on 16 vCPUs (AMD EPYC), summing to 2.0 min.", "HSE06 single point with band energies (44 atoms, 4 k-points, bands at 5 k-points, cell with vacuum): 44 s on 32 vCPUs (AMD EPYC).", "HSE06 single point with band energies (44 atoms, 24 k-points, bands at 3 k-points): 61 s on 16 vCPUs (AMD EPYC).", "Together these used 2.5 vCPU-hours."]}}